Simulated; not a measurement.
{"step": "OSiO* → SiO* + O*", "face": "PtSi(011)", "about": "Part of a survey of atoms and small clusters of C, B, Si and P, some with N or O, which a precursor or co-reactant might leave in the thermal atomic layer deposition of PtSi on itself. The slab was cut from the crystal at rev-vdW-DF2's lattice (a = 5.657, b = 3.626, c = 5.967 Å), and is 8.2 Å thick, with its lowest 50% of atoms held and Si outermost. In rev-vdW-DF2 it had the lowest surface energy of 37 endings of 9 low-index faces that aren't polar, each in its smallest cell, at chemical potentials midway between those of the film's equilibria with its two neighbouring solids. In rev-vdW-DF2's tests of this slab with Cl, CO and an adatom, a finer k-mesh than the energies' moved an energy of adsorption by up to 0.02 eV (1.4%), and more held layers by 0.11 eV (9.7%), where the percentages are of those energies' mean size.", "method": "Plane-wave PAW DFT in our DFT code. rev-vdW-DF2 made the structures and vibrations, from starts that learned potentials proposed, and r²SCAN+rVV10, optB88-vdW and RPBE are single points on those structures. optB88-vdW is close kin to rev-vdW-DF2, so their agreement shows little, and RPBE has no dispersion, so it binds large fragments too weakly. A star marks what is adsorbed. Each fragment is alone in its cell on a clean face, where a film that grows is crowded and rough. Energies are electronic, with no zero-point energy unless they say so. The slab is Pt48Si48, with its lowest 48 atoms held, in a cell of 1.58 nm² by 25 Å, with a dipole correction. Its k-mesh is 2×2 shifted for structures and 2×2 shifted for energies, which are extrapolated from a Gaussian smearing of 0.2 eV. Each energy had a search for lower electronic states. rev-vdW-DF2's also tested for a magnet, and the other methods have spin only where it found one. Wavenumbers are with the slab held still, so by the reduced mass the stretch of a bond to one of its atoms is too low, by up to about half where that atom is much the lighter. Reactants and products are each at their lowest found, and apart, from runs that aren't among those timed here. Atoms count as bonded within 1.22 times the sum of their covalent radii plus 0.1 Å, and hollows of different stacking aren't told apart.", "search": "The learned potential PET-MAD began 18 scans and 40 guesses with the bonds half made, and refined the lowest, which it also tried at 24 other places. Another learned potential climbed from 32 copies of the lowest tops. DFT tried 3 of the lowest paths, and a lower one may exist. Moves between sites and conformers are taken to be faster than the step. One calculator jumped between all these structures, which is the likely cause of any warning on its trajectory's energy.", "known_errors": ["Against 15 barriers of small molecules on Ru, Rh, Ir and NiAl, derived from measurements (three are those of functionals that match molecular beams, one of them RPBE), the mean absolute error was 0.41 eV (46% of the mean size) in rev-vdW-DF2, 0.50 (55%) in r²SCAN+rVV10, 0.35 (39%) in optB88-vdW and 0.16 (18%) in RPBE. On average rev-vdW-DF2 put the 7 from the gas 0.56 eV (77%) too low, the 5 splittings on the surface 0.29 eV (31%) too low and the 3 recombinations 0.28 eV (22%) too high. In rev-vdW-DF2, 29 differences between them of over 0.2 eV (0.87 on average) were 58% off, and 86% had the right sign. So rev-vdW-DF2 missed our pass mark (0.2 eV and 25%, with differences under 50% off and 85% right in sign). RPBE met it. Trends between faces are barely tested. No measured case had a halogen, a precursor or a large ligand, or was on Mo or a silicide.", "No measured case had B, Si, P, a bare cluster or a C–C scission, and the error in an energy of formation grows with each atom.", "A random 162 steps were searched again on PET-MAD alone, about three times as hard and from another seed. In rev-vdW-DF2 its top was over 0.1 eV lower (about 14% of a typical barrier) in 24, and that much higher in 11. Only 10 of the lower ones were converged saddles that lead to the products, and those were at most 0.5 eV lower.", "As a test of the program alone, VASP made r²SCAN+rVV10 single points on the same structures for 1099 steps of smaller fragments without spin. Its barriers differed from our DFT code's by a mean 0.004 eV (0.6% of their mean size), and by at most 0.03."], "outcome": "The top is a saddle that was converged on DFT's forces, with a negative curvature along its mode. DFT relaxations from its two sides gave the structures before and after it. Those could stop at 0.05 eV/Å, so either may be a shelf and no true minimum.", "top_above_the_reactants_eV": {"rev-vdW-DF2": 1.62, "r²SCAN+rVV10": 1.84, "optB88-vdW": 1.67, "RPBE": 1.7, "range": "0.22 eV, 13% of their mean size (0.22 eV without RPBE)"}, "reaction_energy_eV": {"rev-vdW-DF2": 1.36, "r²SCAN+rVV10": 1.44, "optB88-vdW": 1.39, "RPBE": 1.48, "range": "0.12 eV, 8% of their mean size (0.08 eV without RPBE)", "signs": "agree"}, "rates": {"about": "By transition-state theory, at kT/h over the highest in free energy of the top and the two sides, with no tunnelling, diffusion or count of equivalent paths. Where two fragments meet, a constant is per site, and is to be multiplied by both coverages. The adsorbate's atoms vibrate harmonically on a rigid slab, with imaginary modes and those under 50 cm⁻¹ raised to that, which understates the entropy of what is loosely bound.", "°C": [200, 300, 400], "forward": {"rev-vdW-DF2_zero_point_change_to_the_top_eV": -0.05, "rev-vdW-DF2_prefactor_over_the_top_at_300_°C_per_s": "5.4e+12", "log10_rate_constant_per_s": {"rev-vdW-DF2": [-4.0, -1.1, 1.0], "r²SCAN+rVV10": [-6.5, -3.1, -0.7], "optB88-vdW": [-4.6, -1.5, 0.6], "RPBE": [-4.9, -1.8, 0.4], "range": [2.5, 2.0, 1.7], "range_without_RPBE": [2.5, 2.0, 1.7]}}, "backward": {"rev-vdW-DF2_zero_point_change_to_the_top_eV": -0.04, "rev-vdW-DF2_prefactor_over_the_top_at_300_°C_per_s": "1.0e+13", "log10_rate_constant_per_s": {"rev-vdW-DF2": [10.7, 11.1, 11.4], "r²SCAN+rVV10": [9.1, 9.8, 10.3], "optB88-vdW": [10.4, 10.9, 11.2], "RPBE": [11.0, 11.4, 11.7], "range": [1.9, 1.6, 1.4], "range_without_RPBE": [1.6, 1.3, 1.1]}}}, "in_rev-vdW-DF2": {"apart": {"OSiO*": "O to 1 Si (×2)", "O*": "O to 2 Si", "SiO*": "O to 1 Si; Si to 2 Pt and 1 Si"}, "along_the_path": {"before": {"eV_against_the_top_on_the_structures_mesh": -0.6, "parting_O1–Si2_Å": 1.65, "bonded": "O to 1 Si (×2); Si to 1 Pt and 2 Si"}, "top": {"eV_against_the_top_on_the_structures_mesh": 0.0, "parting_O1–Si2_Å": 2.25, "bonded": "O to 1 Si (×2); Si to 1 Pt and 1 Si"}, "after": {"eV_against_the_top_on_the_structures_mesh": -0.2, "parting_O1–Si2_Å": 3.55, "bonded": "O to 1 Si (×2); Si to 1 Pt and 2 Si"}}, "at_the_top": {"bonds_to_the_slab_Å": {"O1–Si(s)": [1.62], "Si2–Pt(s)": [2.56], "Si2–Si(s)": [2.87], "O3–Si(s)": [1.68]}, "own_bonds_Å": {"O1–Si2": 2.25, "Si2–O3": 1.74}, "bader_charge_e": -1.63, "bader_charges_e": {"O1": -1.39, "Si2": 1.35, "O3": -1.59}, "work_function_eV": {"clean": 5.07, "with_it": 5.28}, "d_band_centre_of_the_bonded_atoms_when_clean_eV": -3.27, "largest_move_of_a_slab_atom_Å": 0.2, "wavenumbers_cm-1": "91i 115 168 194 203 222 552 580 663", "structure_Å": "O1 0.00 0.00 1.28; Si2 -2.20 0.46 1.30; O3 -3.63 -0.54 1.39; Si(s) 1.06 -0.04 0.05; Pt(s) -2.72 0.76 -1.19; Si(s) -4.57 -0.49 0.00"}}, "notes_on_the_results": {"doubts": ["O* moves an atom of the slab by 1.6 Å, so it doesn't simply lie on the face as that was cut."]}, "run_times": ["a search for a fragment's poses with the learned potential PET-MAD (99 atoms): 947 s on 16 vCPUs (Intel Xeon).", "a search for a step's saddles with the learned potential PET-MAD (99 atoms): 893 s on 16 vCPUs (Intel Xeon).", "rev-vdW-DF2 search for a saddle and its ends in our DFT code, with the learned potential PET-MAD choosing the steps (99 atoms): 1,953 s on 16 vCPUs (Intel Xeon).", "rev-vdW-DF2 relaxation of a slab in our DFT code (96 atoms): 43 s on 16 vCPUs (AMD EPYC).", "rev-vdW-DF2 single point on a slab in our DFT code, with a search for lower electronic states, 3 runs (96 to 99 atoms): 25 to 336 s each on 16 vCPUs (AMD EPYC, Intel Xeon).", "r²SCAN+rVV10 single point on a slab in our DFT code, with a search for lower electronic states, 2 runs (96 to 99 atoms): 137 to 248 s each on 16 vCPUs (AMD EPYC, Intel Xeon).", "optB88-vdW single point on a slab in our DFT code, with a search for lower electronic states, 2 runs (96 to 99 atoms): 42 to 55 s each on 16 vCPUs (AMD EPYC, Intel Xeon).", "RPBE single point on a slab in our DFT code, with a search for lower electronic states, 2 runs (96 to 99 atoms): 25 to 41 s each on 16 vCPUs (AMD EPYC).", "searches for saddles and their ends with a learned potential, and not DFT (99 atoms): 20 s on one shared H100.", "rev-vdW-DF2 force constants of an adsorbate by finite differences in our DFT code (99 atoms): 749 s on 16 vCPUs (Intel Xeon)."]}